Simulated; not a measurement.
{"formula": "Ag2GaBSe4", "space_group": "I-4", "property": "effective masses", "method": {"name": "r²SCAN without spin–orbit coupling or phonons, as the bare bands' conductivity masses, averaged over each edge's carriers at 300 K", "program": "The DFT code and BoltzTraP2 26.3.1", "known_error": "In our tests against HSE06 with spin–orbit coupling, r²SCAN's mean masses were 8% off for the electrons of 12 semiconductors and 13% off for the holes of nine, which were mostly too light."}, "notes": ["A carrier's mass is the harmonic mean over directions.", "The distance to the next band is the least at one k-point, among the states within 0.1 eV of the edge.", "Coordinates of k are in the reciprocal axes of the conventional cell.", "The remaining notes are on the crystal's structure and ground state.", "r²SCAN puts Cu's and Ag's filled d levels too high, so such a compound's gap is typically 0.6 to 1.1 eV too narrow, and can close."], "caution": "Some of these results are doubtful; see the notes after them.", "structure": {"cell": {"a": 5.881, "c": 10.16}, "sites": [["Ag", "2a", 0, 0, 0], ["Ag", "2c", 0, 0.5, 0.25], ["Ga", "2b", 0, 0, 0.5], ["B", "2d", 0, 0.5, 0.75], ["Se", "8g", 0.1934, 0.2787, 0.6365]], "relaxed_in": "r²SCAN", "starting_structure": "a calculated one from the Alexandria database"}, "values": {"electron_mass_mₑ": 0.14, "electron_masses_by_direction_mₑ": {"in the ab plane": 0.14, "along c": 0.13}, "electron_density_of_states_mass_mₑ": 0.13, "effective_density_of_conduction_states_at_300_K_per_cm3": 1.2e+18, "conduction_bottom_at": "Γ", "distance_to_the_next_conduction_band_eV": 1.13, "hole_mass_mₑ": 0.88, "hole_masses_by_direction_mₑ": {"in the ab plane": 0.75, "along c": 1.4}, "hole_density_of_states_mass_mₑ": 2.3, "effective_density_of_valence_states_at_300_K_per_cm3": 8.6e+19, "valence_top_at": "near k = (0.56, 0.01, 0)", "distance_to_the_next_valence_band_eV": 0.26}, "ground_state": {"method": "r²SCAN", "program": "dft", "energy_above_hull_meV_per_atom": 29, "magnetic_order": "none"}, "notes_on_the_results": {"notes": ["HSE06 puts the valence top at Γ, so the holes' masses may differ from these."]}, "run_times": {"this_property": ["r²SCAN single point with band energies, 2 runs (8 atoms, 4×4×4 k-mesh): 14 s (bands at 1 k-point) and 27 s (bands at 48 k-points) on 4 vCPUs (Intel Xeon).", "r²SCAN single point with band energies, 5 runs (8 atoms, 4×4×4 k-mesh): from 8 s (bands at 191 k-points) to 20 s (bands at 320 k-points) on 16 vCPUs (AMD EPYC), summing to 77 s.", "BoltzTraP2, band interpolation and Boltzmann transport (8 atoms, 4 bands, 734 irreducible k-points): 27 s on 4 vCPUs (AMD EPYC).", "Together these used 25 vCPU-minutes."]}}